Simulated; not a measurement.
{"formula": "Ca5TiN4F2", "space_group": "Amm2", "property": "piezoelectric response", "method": {"name": "r²SCAN, from the Berry phases and stresses of strained cells, the Born charges and the vibrations at Γ, at 0 K", "program": "dft", "known_error": "In our tests of r²SCAN on three crystals like wurtzite, d₃₃ was 2 to 20% from the measured one, and a soft crystal's coefficients, or those whose electrons' and atoms' parts largely cancel, can be much further off."}, "notes": ["The coefficients are the independent ones of one domain, in Voigt's notation, with x along a and y in the plane of a and b. e is for a held strain, and d for a free crystal. Both change sign in the inverted crystal.", "The remaining notes are on the crystal's structure and ground state.", "The gap in r²SCAN is typically 20 to 30% too narrow, by our tests."], "values": {"largest_longitudinal_e_C_per_m2": 1.03, "largest_longitudinal_d_pC_per_N": 24.8, "largest_shear_d_pC_per_N": 56.7, "size_of_hydrostatic_d_pC_per_N": 0.4, "largest_longitudinal_g_mV_m_per_N": 167, "largest_thickness_coupling_k2_percent": 8.1, "largest_shear_thickness_coupling_k2_percent": 35.8, "largest_clamped_film_e31f_C_per_m2": 1.78, "largest_harvesting_figure_GPa": 24.5, "e_C_per_m2": {"e15": 0.65, "e24": -1.08, "e31": 0.53, "e32": -0.5, "e33": -0.06}, "d_pC_per_N": {"d15": 27.5, "d24": -56.7, "d31": 7.1, "d32": -8.0, "d33": 0.5}, "elastic_constants_GPa": {"C11": 142, "C12": 62.5, "C13": 38.6, "C22": 121, "C23": 54.9, "C33": 191, "C44": 19.0, "C55": 23.5, "C66": 31.5}}, "structure": {"cell": {"a": 6.901, "b": 9.492, "c": 5.704}, "sites": [["Ca", "2a", 0, 0, 0], ["Ca", "8f", 0.2797, 0.1834, 0.4859], ["Ti", "2b", 0.5, 0, 0.0089], ["N", "4c", 0.2716, 0, 0.2116], ["N", "4e", 0.5, 0.1626, 0.8038], ["F", "4d", 0, 0.1962, 0.7547]], "relaxed_in": "r²SCAN", "starting_structure": "a calculated one from the Alexandria database"}, "ground_state": {"method": "r²SCAN", "program": "dft", "energy_above_hull_meV_per_atom": 106, "magnetic_order": "none"}, "notes_on_the_results": {"notes": ["The longitudinal e is largest in size along (x, y, z) = (0.00, 0.81, 0.58), at −1.03 C/m². Of that, +0.55 comes from the electrons with the atoms held, and −1.58 from the atoms' shifts.", "A plate's most nearly longitudinal thickness vibration has a coupling k² of up to 8.1%, with the plate's normal along (x, y, z) = (0.00, 0.83, 0.56). Along it, the static permittivity with the cell held is 12.1, and the stiffness against stretching is 116 GPa. A shear thickness vibration's k² is up to 35.8%, with the normal along b. Its motion is along (x, y, z) = (0.00, 0.00, 1.00), with an e of 1.08 C/m² in size and a stiffness at zero field of 19.0 GPa. The static permittivity along that normal is 12.4.", "In a film that its substrate holds in the plane, the transverse coefficient e₃₁,f, which is the charge on its faces for a stretch in the plane, is up to 1.78 C/m² in size, with the film's normal along (x, y, z) = (0.00, 0.94, 0.35). With that normal, e₃₁,f is +1.78 C/m² for a stretch along (x, y, z) = (0.00, −0.35, 0.94), against +0.48 for one across that. Of the +1.78, −0.82 comes from the electrons with the atoms held, and +2.60 from the atoms' shifts. The harvesting figure e₃₁,f²/ε is up to 24.5 GPa, with the normal along (x, y, z) = (0.00, 0.92, 0.39), where e₃₁,f is 1.77 C/m² in size and the film's relative permittivity is 14.3.", "In size, the largest longitudinal d is 24.8 pC/N, along (x, y, z) = (0.00, 0.82, 0.57). The largest voltage coefficient g of a plate with electrodes on its faces, which is d over the free crystal's permittivity, both along its normal, is 167 mV m/N, along (x, y, z) = (0.00, 0.78, 0.63). The largest shear coefficient of any cut is 56.7 pC/N in size, with the field along b, and the shear in a plane that contains the field. The hydrostatic coefficient, which is the polarisation that an equal pressure on all sides gives, is 0.4 pC/N in size. For a field along the polar axis, in whichever sense gives the larger result, the least of the three principal strain coefficients is −7.1 pC/N."]}, "run_times": {"this_property": ["r²SCAN DFPT Γ-point phonons, permittivity and Born charges with their ground state (12 atoms, 96 k-points, further k-points of its own for the field's response): 41 s on 16 vCPUs (Intel Xeon).", "r²SCAN single point with Berry-phase polarisation, 7 runs (12 atoms, 100 k-points): 7 to 11 s each on 4 vCPUs (AMD EPYC), summing to 65 s.", "Together these used 15 vCPU-minutes."]}}